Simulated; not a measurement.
{"formula": "RbTl2UI8", "space_group": "P-1", "property": "Bader charges", "method": {"name": "r²SCAN+U (U = 1 eV on uranium), with Bader's analysis of the density", "program": "our DFT code", "known_error": "In our tests on over 100 crystals, our DFT code's and VASP's mean charges of an element differed by 0.01 e in the median, and by about 0.3 e at most, in perchlorates, where our DFT code's match a calculation with all the electrons."}, "notes": ["Sites are numbered by element in the order of the structure's list, and are given only where an element's atoms differ by 0.05 e or more.", "A Bader charge is not an oxidation state: in a salt it's usually smaller, and in an alloy it also counts how the atoms share the space.", "Our own script averages the atoms' charges, and gives any maximum of the density on a bond between two like atoms of a non-metal or metalloid to those atoms.", "The values leave out spin–orbit coupling.", "The remaining notes are on the crystal's structure and ground state.", "The ground state's moments on uranium are the spins alone, without the orbital moments that spin–orbit coupling brings. The real moments on uranium, and their order, may be quite different, or they may vanish.", "In our tests on UO₂, CeO₂ and CeF₃, the gap in r²SCAN+U was about 1 to 3 eV too narrow (against the measured gaps in Chen and Kaltsoyannis, J. Phys. Chem. C 126, 11426, 2022; Lukens et al., Chemical Science, 2023; and Itoh et al., Journal of Luminescence, 2009).", "r²SCAN+U can choose the wrong magnetic order, or give one to a crystal that really has none."], "caution": "The crystal's structure or ground state is in some doubt; see the notes after the results.", "structure": {"cell": {"a": 7.706, "b": 7.84, "c": 9.996, "alpha": 94.7, "beta": 106.86, "gamma": 92.63}, "sites": [["Rb", "1a", 0, 0, 0], ["Tl", "2i", 0.4021, 0.4884, 0.7485], ["U", "1b", 0, 0, 0.5], ["I", "2i", 0.1178, 0.6806, 0.3968], ["I", "2i", 0.2376, 0.1906, 0.3691], ["I", "2i", 0.3081, 0.0232, 0.7613], ["I", "2i", 0.2491, 0.6073, 0.0041]], "relaxed_in": "r²SCAN+U (U = 1 eV on uranium)", "starting_structure": "a calculated one from the Alexandria database"}, "values": {"mean_charges_e": {"Rb": 0.86, "Tl": 0.61, "U": 2.01, "I": -0.51}, "charges_of_unlike_sites_e": {"I1": -0.44, "I2": -0.5, "I3": -0.5, "I4": -0.61}, "mean_basin_volumes_Å3": {"Rb": 31.8, "Tl": 37.5, "U": 20.8, "I": 53.6}}, "ground_state": {"method": "r²SCAN+U", "program": "our DFT code", "energy_above_hull_meV_per_atom": 83, "magnetic_order": "antiferromagnetic"}, "notes_on_the_results": {"notes": ["The basins leave out 3% of the cell, where the density is under 0.001 electrons per bohr³.", "The remaining notes are on the crystal's structure and ground state.", "The crystal's relaxation moved far from the starting structure.", "The ground state's band edges weren't searched for again with spin–orbit coupling, so its gap with that may be too wide."]}, "run_times": {"this_property": ["Our DFT code, r²SCAN+U single point with Bader charges (24 atoms, 36 k-points, spin-polarised): 6.4 min on 16 vCPUs (Intel Xeon)."]}}